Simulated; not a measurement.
{"material": "amorphous Ta₆₈Si₃₂ oxide", "family": "amorphous high-κ oxides", "design": {"base": "Ta", "second": "Si", "second_percent": 32, "third": null, "third_percent": 0, "fourth": null, "fourth_percent": 0, "nitrogen": 0}, "nominal_atomic_percent": {"O": 70.06, "Si": 9.58, "Ta": 20.36}, "method": "One cell of this glass, which learned potentials quenched from the melt and DFT then relaxed. One cell's values scatter about the glass's. Springs kept the hot anions from pairing. So fast a quench leaves more disorder than a real glass has, and the composition may really crystallise or unmix. VASP then calculated the cells in r²SCAN+rVV10 at one k-point, without spin. A cell counts as relaxed if no force is over 0.15 eV/Å. A learned potential proposes how the ions follow a strain or a field, and directions in which it slides are pinned. That can leave one cell's modulus a fifth too high. The moduli are Voigt's averages, an upper bound. Neighbours are counted within 1.32 times the cation's usual distance to its three nearest anions, and their means are over the cations. The mean bond length averages each kind of bond's median. The formation energy is from the elements' crystals and molecules, whose runs had their own cutoff and k-meshes, with no correction. The electrons' responses are plain r²SCAN's. The spectrum is of independent electrons on a finer mesh, with the empty bands raised by HSE06's shift. Tauc's line is fitted where α is 30,000 to 200,000 per cm, and no gap is given where it ends well below the cells' lowest transitions. The index is at 633 nm, from ε∞ in a finite field, with that spectrum's dispersion.", "check_against_measurements": {"summary": "Against measurements on dense films and bulk glasses of oxides and oxynitrides, this method's mean error, and its root-mean-square error in a change, were: density 1% low and 5% (45 cases); Young's modulus 18% low and 21% (29 cases); index 1% high and 3% (34 cases); dielectric constant κ 3% low and 37% (76 cases); Tauc gap 13% low and 23% (31 cases, and 1 with no value). Over amorphous materials of all sorts, they were 1% high and 2% for 50 bond lengths, and 1% high and 13% for 53 coordination numbers. No formation energy or thermal conductivity was compared.", "properties": {"density": {"bar": "met", "least_change_taken_as_resolved": "12%"}, "Young's modulus": {"bar": "missed, with an error in a change of 21% (23% among films), against a bar of 11% and 64% for predicting no change", "least_change_taken_as_resolved": "26%"}, "refractive index": {"bar": "missed, with an error in a change of 4.1% among films, against a bar of 3.5% and 19% for predicting no change", "least_change_taken_as_resolved": "7%"}, "dielectric constant κ": {"bar": "missed, with an error in a change of 37% (45% among films), against a bar of 15% and 90% for predicting no change", "least_change_taken_as_resolved": "57%"}, "Tauc gap": {"bar": "missed, with an error in a change of 23%, against a bar of 9% and 39% for predicting no change", "least_change_taken_as_resolved": "26%"}, "mean bond length": {"bar": "missed, with an error in a change of 2.7% among films, against a bar of 2% and 22% for predicting no change", "least_change_taken_as_resolved": "4%"}, "mean coordination number": {"bar": "missed, with an error in a change of 13% (15% among films), against a bar of 10% and 69% for predicting no change", "least_change_taken_as_resolved": "17%"}}}, "atoms_in_the_cell": {"O": 68, "Si": 9, "Ta": 20}, "density_g_per_cm3": 5.915, "youngs_modulus_gpa": 89.697, "mean_coordination": 5.069, "mean_bond_length_angstrom": 1.858, "formation_energy_ev_per_atom": -3.009, "static_dielectric_constant": 13.963, "refractive_index": 1.925, "tauc_gap_ev": 4.897, "bulk_modulus_gpa": 63.358, "shear_modulus_gpa": 35.48, "electronic_dielectric_constant": 3.572, "hse06_gap_between_levels_at_gamma_ev": 4.91, "failures": [], "structure_from_the_learned_potential": {"cubic_cell_side_angstrom": 11.225, "positions_angstrom": {"O": [[2.059, 7.524, 8.268], [7.388, 8.183, 6.749], [0.712, 3.237, 0.087], [8.923, 1.045, 7.783], [7.239, 4.216, 11.208], [2.675, 3.503, 1.791], [8.064, 0.57, 2.994], [4.245, 0.229, 9.899], [3.048, 2.105, 7.63], [7.508, 9.244, 1.886], [5.898, 0.585, 1.863], [9.076, 2.916, 3.77], [4.84, 5.144, 2.398], [2.075, 0.992, 5.488], [10.921, 10.926, 9.363], [1.016, 9.834, 7.119], [3.595, 3.115, 5.209], [10.644, 4.854, 4.534], [5.652, 9.967, 3.836], [2.853, 6.106, 1.13], [4.431, 8.51, 0.044], [6.47, 10.571, 10.776], [5.816, 2.683, 3.705], [5.824, 1.43, 8.031], [0.222, 5.492, 9.969], [4.005, 7.852, 2.772], [6.328, 8.747, 9.009], [1.605, 10.866, 3.32], [7.515, 3.647, 8.556], [8.416, 8.835, 4.331], [5.166, 5.931, 10.741], [0.223, 8.3, 10.079], [9.504, 7.457, 2.121], [0.257, 7.046, 3.946], [8.439, 5.772, 3.693], [7.729, 6.403, 9.452], [2.55, 5.134, 3.804], [10.67, 1.089, 2.584], [8.886, 8.847, 10.317], [0.471, 5.967, 6.935], [0.316, 10.186, 1.122], [4.627, 7.914, 6.223], [3.033, 2.427, 10.545], [9.176, 11.057, 0.377], [0.386, 3.324, 8.684], [9.587, 3.583, 10.341], [9.001, 9.739, 7.697], [7.024, 0.081, 5.475], [0.646, 5.213, 2.003], [5.349, 5.203, 5.223], [5.057, 3.574, 9.4], [1.281, 3.495, 6.184], [6.265, 7.428, 4.345], [7.849, 5.593, 6.147], [5.715, 5.88, 7.937], [9.858, 3.645, 6.668], [6.5, 6.954, 1.695], [9.828, 7.312, 8.141], [0.122, 1.423, 7.05], [4.088, 0.706, 3.926], [3.192, 9.807, 5.149], [8.626, 2.318, 1.254], [1.742, 1.126, 1.226], [2.271, 7.359, 5.642], [3.813, 9.494, 8.296], [9.893, 10.712, 5.616], [9.419, 4.785, 1.433], [7.481, 2.957, 5.803]], "Si": [[2.225, 5.039, 2.154], [2.725, 11.217, 4.418], [11.136, 3.899, 10.101], [8.693, 3.74, 0.462], [0.725, 0.209, 2.08], [9.177, 1.737, 2.689], [0.026, 3.035, 7.157], [2.082, 2.556, 0.592], [2.521, 2.402, 6.12]], "Ta": [[1.127, 5.959, 5.155], [6.216, 6.605, 6.336], [4.971, 9.666, 9.904], [10.603, 10.975, 7.403], [8.207, 9.875, 5.83], [6.402, 4.946, 9.631], [4.646, 8.544, 4.331], [8.139, 8.096, 8.779], [7.757, 7.579, 2.938], [4.205, 1.942, 9.098], [7.481, 2.156, 7.494], [7.462, 10.86, 1.091], [10.502, 9.827, 10.777], [4.657, 6.777, 1.106], [6.001, 0.749, 3.706], [8.811, 4.263, 5.164], [0.298, 6.891, 8.734], [10.265, 5.852, 2.78], [4.614, 4.149, 3.95], [2.645, 8.777, 7.016]]}}, "structure_relaxed_by_dft": {"cubic_cell_side_angstrom": 11.166, "positions_angstrom": {"O": [[1.985, 7.46, 8.269], [7.233, 8.189, 6.656], [0.679, 3.246, 0.131], [8.918, 1.103, 7.776], [7.2, 4.144, 11.157], [2.743, 3.612, 1.732], [8.056, 0.458, 3.123], [4.15, 0.266, 9.882], [3.045, 2.147, 7.525], [7.374, 9.197, 1.942], [5.88, 0.504, 1.998], [9.028, 2.826, 3.799], [4.808, 5.251, 2.393], [2.065, 0.961, 5.416], [10.801, 10.784, 9.248], [0.934, 9.758, 7.015], [3.546, 3.041, 5.041], [10.636, 4.708, 4.424], [6.105, 9.936, 4.418], [2.879, 6.277, 1.164], [4.372, 8.526, 11.16], [6.42, 10.572, 10.726], [5.808, 2.714, 3.617], [5.777, 1.405, 8.029], [11.13, 5.403, 9.903], [4.252, 8.13, 2.701], [6.279, 8.745, 8.946], [1.661, 10.734, 3.28], [7.418, 3.576, 8.445], [8.465, 8.701, 4.319], [5.196, 5.946, 10.668], [0.177, 8.157, 10.127], [9.473, 7.351, 2.003], [0.162, 6.97, 3.984], [8.414, 5.696, 3.657], [7.747, 6.355, 9.308], [2.538, 5.166, 3.78], [10.649, 1.038, 2.596], [8.796, 8.837, 10.203], [0.4, 5.842, 6.94], [0.434, 10.182, 1.033], [4.555, 7.757, 6.126], [2.959, 2.467, 10.458], [9.168, 10.925, 0.484], [0.385, 3.246, 8.648], [9.492, 3.306, 10.313], [8.757, 9.785, 7.553], [7.091, 0.512, 5.675], [0.7, 5.283, 1.907], [5.307, 5.122, 5.214], [5.021, 3.57, 9.387], [1.263, 3.485, 6.119], [6.265, 7.314, 4.287], [7.88, 5.645, 6.129], [5.65, 5.817, 7.902], [9.784, 3.608, 6.63], [6.548, 6.881, 1.633], [9.824, 7.478, 7.987], [0.123, 1.395, 6.95], [4.184, 0.538, 3.979], [3.201, 9.703, 5.161], [8.46, 2.151, 1.319], [1.814, 1.219, 1.343], [2.168, 7.281, 5.659], [3.76, 9.465, 8.194], [9.716, 10.7, 5.523], [9.409, 4.568, 1.452], [7.34, 3.107, 5.74]], "Si": [[2.277, 5.139, 2.121], [2.743, 11.091, 4.404], [11.0, 3.791, 10.055], [8.608, 3.561, 0.486], [0.79, 0.206, 2.067], [9.145, 1.631, 2.745], [0.017, 3.002, 7.114], [2.08, 2.614, 0.607], [2.498, 2.386, 6.025]], "Ta": [[1.064, 5.86, 5.156], [6.19, 6.515, 6.293], [4.906, 9.674, 9.805], [10.441, 10.929, 7.295], [7.99, 9.877, 5.692], [6.422, 4.898, 9.547], [4.792, 8.584, 4.382], [8.069, 8.091, 8.66], [7.775, 7.522, 2.908], [4.152, 1.968, 9.037], [7.408, 2.07, 7.334], [7.401, 10.806, 1.111], [10.455, 9.742, 10.722], [4.707, 6.862, 1.049], [6.069, 0.837, 3.828], [8.761, 4.249, 5.123], [0.227, 6.823, 8.701], [10.239, 5.759, 2.709], [4.57, 4.165, 3.867], [2.534, 8.706, 6.971]]}}, "run_times": ["melt and quench on the learned potential PET-MAD-S 1.6 (with VASP's single points, to correct its pressure), 6 runs (97 to 100 atoms): 3,244 to 8,329 s each on 4 vCPUs (AMD EPYC, Intel Xeon).", "r²SCAN+rVV10 relaxation in VASP, 6 runs (97 to 100 atoms): 412 to 1,150 s each on 16 vCPUs (AMD EPYC, Intel Xeon).", "r²SCAN response to a field in VASP, 4 runs (97 to 100 atoms): 1,161 to 3,184 s each on 16 vCPUs (AMD EPYC, Intel Xeon).", "r²SCAN+rVV10 force constants in VASP, 4 runs (97 to 100 atoms): 701 to 1,017 s each on 16 vCPUs (AMD EPYC).", "r²SCAN+rVV10 elastic constants in VASP, 6 runs (97 to 100 atoms): 760 to 1,826 s each on 16 vCPUs (AMD EPYC, Intel Xeon).", "HSE06 levels in VASP, 4 runs (97 to 100 atoms): 197 to 469 s each on 16 vCPUs (AMD EPYC, Intel Xeon).", "r²SCAN optical spectrum in VASP, 4 runs (97 to 100 atoms): 427 to 904 s each on 16 vCPUs (AMD EPYC, Intel Xeon).", "r²SCAN response to a field in VASP (again, by damped steps, as the Born charges had missed their sum rule) (97 atoms): 2,584 s on 16 vCPUs (AMD EPYC)."]}